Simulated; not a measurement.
{"formula": "Rh", "space_group": "P6_3/mmc", "property": "Bader charges", "method": {"name": "r²SCAN, with Bader's analysis of the density", "program": "our DFT code", "known_error": "In our tests on over 100 crystals, our DFT code's and VASP's mean charges of an element differed by 0.01 e in the median, and by about 0.3 e at most, in perchlorates, where our DFT code's match a calculation with all the electrons."}, "notes": ["A Bader charge is not an oxidation state: in a salt it's usually smaller, and in an alloy it also counts how the atoms share the space.", "Our own script averages the atoms' charges, and gives any maximum of the density on a bond between two like atoms of a non-metal or metalloid to those atoms.", "Electrons between the atoms, as in an electride, count as an atom's unless the density has a maximum there."], "caution": "The crystal's structure or ground state is in some doubt; see the notes after the results.", "values": {"mean_charges_e": {"Rh": 0.0}, "mean_basin_volumes_Å3": {"Rh": 13.8}}, "structure": {"cell": {"a": 2.701, "c": 4.356}, "sites": [["Rh", "2c", "1/3", "2/3", 0.25]], "relaxed_in": "r²SCAN", "starting_structure": "a calculated one from the Alexandria database"}, "ground_state": {"method": "r²SCAN", "program": "our DFT code", "energy_above_hull_meV_per_atom": 46, "magnetic_order": "none"}, "notes_on_the_results": {"notes": ["The remaining notes are on the crystal's structure and ground state.", "Another structure of this formula, a measured one (COD 9008482) in space group Fm-3m, lies 46 meV per atom below the crystal."]}, "run_times": {"this_property": ["Our DFT code, r²SCAN single point with Bader charges (2 atoms, 8,640 k-points): 9 s on 4 vCPUs (AMD EPYC)."]}}